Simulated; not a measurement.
{"formula": "LuC2", "space_group": "I4/mmm", "property": "a structure, formation energy and energy above competing phases from up to four learned potentials", "method": {"name": "a look by learned potentials, starting from the crystal as relaxed in r²SCAN", "program": "UPET 0.3.1; MACE 0.3.16; ASE 3.30", "run_in": "the learned potential PET-MAD", "as_run": ["Learned potentials relaxed the crystal again, with its symmetry kept, so the structure and all values here come from their relaxations and not from DFT's. They give no moments and no gap. This is PET-MAD's structure."], "in_general": "Up to four learned potentials, and not DFT, relax the crystal, its elements and its likeliest competing phases: PET-MAD 1.6 and PET-OMATPES, which learned r²SCAN, and PET-OMat and MACE-MPA-0, which learned PBE. The first that suits it gives the values. None has dispersion or tells magnetic orders apart. For nine in ten dense, nonmagnetic crystals, volume was within 1% of r²SCAN's, and energy above competing phases within 25 meV per atom. ASE relaxes each structure, and our own scripts compare their energies. A gas is taken as a solid, with a fixed correction to r²SCAN's gas in the potentials that learned that functional."}, "notes": ["potential | learned from | space group | volume (Å³ per atom) | formation energy (eV per atom) | height above the lowest mixture (meV per atom) | height above the formula's lowest other listed structure (meV per atom)", "Fixed settings of the potentials' relaxations of a crystal and its competing phases, unless a run says otherwise: BFGS moves the atoms and the cell together, in steps of up to 0.15 Å, until the forces are under 0.003 eV/Å or ten energies in a row lie within 0.04 meV per atom. It stops after 300 steps, or fewer in a cell of over 20 atoms, and has then settled only if its energy moved by under 2 meV per atom in the last fifth of those steps."], "values": {"volume_in_a_learned_potential_at_its_own_relaxed_structure_in_Å³_per_atom": 12.77, "formation_energy_in_a_learned_potential_at_its_own_relaxed_structures_in_eV_per_atom": -0.292, "energy_above_competing_phases_in_a_learned_potential_at_its_own_relaxed_structures_in_meV_per_atom": 133}, "structure": {"cell": {"a": 3.557, "c": 6.021}, "sites": [["Lu", "2a", 0, 0, 0], ["C", "4e", 0, 0, 0.3922]], "relaxed_in": "r²SCAN", "starting_structure": "a calculated one from the Materials Project"}, "notes_on_the_results": {"notes": ["Learned potentials relaxed the crystal again, with its symmetry kept, so the structure and all values here come from their relaxations and not from DFT's. They give no moments and no gap. This is PET-MAD's structure.", "Relaxed LuC₂: space group I4/mmm, 3 atoms in the primitive cell, 12.77 Å³ per atom, 8.63 g/cm³", "{\"group\": \"I4/mmm\", \"cell\": {\"a\": 3.566, \"c\": 6.023}, \"sites\": [[\"Lu\", \"2a\", 0, 0, 0], [\"C\", \"4e\", 0, 0, 0.3921]]}", "Neighbours: Lu has 10 C (2 at 2.36 and 8 at 2.60 Å) and 4 Lu at 3.57 Å. C has 1 C at 1.30 Å and 5 Lu (1 at 2.36 and 4 at 2.60 Å).", "PET-MAD | r²SCAN | I4/mmm | 12.77 | −0.292 | 133 | −25", "PET-OMATPES | r²SCAN | I4/mmm | 12.70 | −0.354 | 102 | −50", "PET-OMat | PBE | I4/mmm | 12.77 | −0.199 | 109 | −51", "MACE-MPA-0 | PBE | I4/mmm | 12.66 | −0.182 | 117 | −58", "Each potential's energies are on its own scale. It relaxed the elements too, and the listed phases that were likeliest to compete: 4 compounds of other formulas and one other structure of this formula. In PET-MAD the energy above these competing phases is 133 meV per atom, which is the height above the mixture.", "In PET-MAD and PET-OMat, the lowest mixture is 92% Lu₄C₇ (from the Materials Project, space group P2_1/c) and 8% elemental C (space group P6_3/mmc), by atoms. In PET-OMATPES and MACE-MPA-0, it is 92% Lu₄C₇ (space group P2_1/c) and 8% elemental C (space group P6_3/mmc), by atoms. In each potential, the formula's lowest other listed structure is LuC₂ (from the Materials Project, space group Immm).", "Relaxing the crystal took 8 steps in PET-MAD, 7 steps in PET-OMATPES (from PET-MAD's result), 7 steps in PET-OMat and 7 steps in MACE-MPA-0."]}, "run_times": {"this_calculation": ["The learned potentials MACE-MPA-0, PET-MAD, PET-OMat and PET-OMATPES, relaxation in each, 10 runs: from 21 s (3 atoms) to 85 s (70 atoms) on 4 vCPUs (AMD EPYC), summing to 8.1 min."]}}